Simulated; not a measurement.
{"formula": "CuCr2O6", "space_group": "P-1", "property": "Bader charges", "method": {"name": "r²SCAN+U (U = 3 eV on Cu and 1 eV on Cr), with Bader's analysis of the density", "program": "our DFT code", "known_error": "In our tests on over 100 crystals, our DFT code's and VASP's mean charges of an element differed by 0.01 e in the median, and by about 0.3 e at most, in perchlorates, where our DFT code's match a calculation with all the electrons."}, "notes": ["Sites are numbered by element in the order of the structure's list, and are given only where an element's atoms differ by 0.05 e or more.", "A Bader charge is not an oxidation state: in a salt it's usually smaller, and in an alloy it also counts how the atoms share the space.", "Our own script averages the atoms' charges, and gives any maximum of the density on a bond between two like atoms of a non-metal or metalloid to those atoms.", "The remaining notes are on the crystal's structure and ground state.", "In our tests on ten oxides and oxychlorides of divalent Cu, the gap in r²SCAN with a U missed measured ones by 0.4 eV on average, and was from 1.0 too narrow to 0.4 too wide.", "r²SCAN+U can choose the wrong magnetic order, or give one to a crystal that really has none."], "caution": "The crystal's structure or ground state is in some doubt; see the notes after the results.", "structure": {"cell": {"a": 3.656, "b": 5.006, "c": 6.4, "alpha": 77.82, "beta": 86.59, "gamma": 74.23}, "sites": [["Cu", "1a", 0, 0, 0], ["Cr", "2i", 0.214, 0.529, 0.6777], ["O", "2i", 0.1003, 0.8343, 0.7425], ["O", "2i", 0.2557, 0.516, 0.3854], ["O", "2i", 0.3098, 0.252, 0.8844]], "relaxed_in": "r²SCAN+U (U = 3 eV on Cu and 1 eV on Cr)", "starting_structure": "a guess, made by putting other elements into another crystal's structure, and relaxing or resizing it with learned potentials"}, "values": {"mean_charges_e": {"Cu": 1.29, "Cr": 2.15, "O": -0.93}, "charges_of_unlike_sites_e": {"O1": -0.81, "O2": -1.07, "O3": -0.92}, "mean_basin_volumes_Å3": {"Cu": 9.9, "Cr": 7.1, "O": 14.2}}, "ground_state": {"method": "r²SCAN+U", "program": "our DFT code", "energy_above_hull_meV_per_atom": 88, "magnetic_order": "antiferromagnetic", "kind_of_order_is_decided_in_this_method": false}, "notes_on_the_results": {"notes": ["The remaining notes are on the crystal's structure and ground state.", "The magnetic order is undecided, since the lowest states are too close to rank with confidence."]}, "run_times": {"this_property": ["Our DFT code, r²SCAN+U single point with Bader charges (18 atoms, 180 k-points, spin-polarised): 58 s on 16 vCPUs (AMD EPYC)."]}}